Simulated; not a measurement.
{"formula": "Hf3NbPd2", "space_group": "P4/mmm", "property": "orbital make-up of the electronic states", "method": {"name": "r²SCAN, with Löwdin's projections of the states", "program": "our DFT code", "known_error": "In our tests on 61 crystals, our DFT code and VASP agreed within 0.05 eV on a centre and 1 point on a share nine times in ten, but another choice of orbitals often changes a share by 10 to 60% of itself, and typically moves a centre by 0.1 eV, or by 0.3 for an early metal's d and 0.7 for a metal's p."}, "notes": ["Our DFT code projects the states on free atoms' orbitals, made orthogonal by Löwdin's method, and our own script averages over energy, so counts and shares are approximate.", "A shell's centre is the mean energy of the middle 80% of its filled states, over all its element's atoms, and its marks are the means around their 10% and 90% points. Its count includes its share of the bonds, so a formally empty shell has one too.", "Energies are from the Fermi level, and states are counted down to −12 eV, or −17 for Hf 5d and Nb 4d. A shell may have gaps between its marks, so its centre is a mean and needn't be a level. Weight in a distant band can pull a mark far out, and the centre too.", "Densities of states are of both spins, and are converged to about 5%, except beside narrow peaks and in dips. Those at the Fermi level are averaged over about 0.1 eV, so beside a steep edge they take in its tail.", "The rest of the states lies in shells that aren't named, such as most elements' outer s, or in no orbital, as between the atoms. Most metals' empty p shells aren't projected on, so their neighbours' counts and shares take in part of that weight.", "These states are calculated without spin–orbit coupling, which would split Hf 5d."], "values": {"filled_shells": {"Hf 5d": {"electrons_per_atom": 2.9, "centre_eV": -2.21, "lower_mark_eV": -4.9, "upper_mark_eV": -0.3}, "Nb 4d": {"electrons_per_atom": 4.4, "centre_eV": -1.48, "lower_mark_eV": -3.2, "upper_mark_eV": -0.3}, "Pd 4d": {"electrons_per_atom": 9.2, "centre_eV": -4.05, "lower_mark_eV": -5.1, "upper_mark_eV": -2.6}}, "states_at_the_fermi_level_per_eV_per_atom": 1.0, "mean_states_per_eV_per_atom_in_ranges_from_the_fermi_level": {"−1.5 to 0 eV": 0.87, "−0.3 to 0 eV": 1.01, "0 to 0.3 eV": 0.93, "0 to 1.5 eV": 0.87}, "shares_at_the_fermi_level_percent": {"Hf 5d": 50, "Nb 4d": 23, "Pd 4d": 11, "the rest": 16}, "states_at_the_fermi_level_per_eV_per_atom_of_its_element": {"Hf 5d": 1.0, "Nb 4d": 1.38, "Pd 4d": 0.34}}, "structure": {"cell": {"a": 3.353, "c": 9.958}, "sites": [["Hf", "1a", 0, 0, 0], ["Hf", "2g", 0, 0, 0.3301], ["Nb", "1d", 0.5, 0.5, 0.5], ["Pd", "2h", 0.5, 0.5, 0.155]], "relaxed_in": "r²SCAN", "starting_structure": "a calculated one from the Alexandria database"}, "ground_state": {"method": "r²SCAN", "program": "our DFT code", "energy_above_hull_meV_per_atom": 77, "magnetic_order": "none"}, "notes_on_the_results": {"notes": ["Within 1.5 eV of the Fermi level the density of states, per eV and atom and averaged over about 0.1 eV, is highest (1.20) at +0.80 eV. It stays above half of that from −1.98 to +1.18 eV, which reaches beyond those 1.5 eV. Within 1.5 eV of the Fermi level it is lowest (0.49) at +1.30 eV."]}, "run_times": {"this_property": ["Our DFT code, r²SCAN single point with density of states (6 atoms, 484 k-points, 2,800-point k-mesh for the density of states): 42 s on 4 vCPUs (AMD EPYC)."]}}